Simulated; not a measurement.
{"material": "amorphous SiO₂/largely crystalline HfO₂ with an oxide layer of 75% Dy and 25% Tl", "family": "dipole layers between amorphous silica and largely crystalline hafnia", "design": {"dopant": "Tl", "codopant": "Dy", "share": 75}, "added_cations_1e14_per_cm2": {"Dy": 5.44, "Tl": 1.81}, "method": "Learned potentials made this structure. NEP89 quenched the two films, and PET-MAD relaxed them, and then, with every mass set to 25 u, melted the middle of the stack at 5000 K, held it at 3200 K for 4.5 ps, cooled it to 1400 K in 9 ps and then to 100 K, and relaxed it. r²SCAN in our DFT code at 500 eV (PAW, Γ point, dipole correction) then relaxed it for up to 12 steps, towards 0.12 eV/Å. Atoms tagged 0 stayed where the potentials put them, and those tagged 2 moved as one body. The undoped stacks' and crystalline oxides' values were calculated beforehand in our DFT code, with the same PAW files. A threshold shift is the vacuum step of a blank, which is the same stack with a layer of HfO₂, less this stack's. The learned potential is poor for open 4f shells, so it melted Y in place of Dy, and only the DFT relaxation tells the two apart. There Dy is trivalent, with its 4f electrons held in the core, so their levels are left out of the gap.", "check_against_measurements": "This method missed its check: for six elements, differences between mean shifts were 0.32 V off, where 0.25 was allowed and predicting no change gives 0.44. That supports a large change's direction, and not its size. The other quantities are unchecked. Measured with Dy alone, in other stacks: about −0.25 V from a 1 nm cap, of which an unknown share reached the interface (Van Elshocht et al., Journal of Vacuum Science and Technology B 27, 209, 2009). No measured shift was compared for Tl.", "limits": "There is no silicon channel, gate metal or fixed charge, and the layer was put at the interface by hand. The potentials have no explicit long-range electrostatics. PET-MAD's energies favour large dipoles more than r²SCAN's do, so it probably exaggerates differences between layers. The slab's free faces can set its gap. The melt's height is fixed by an assumed volume for each oxide, which the added thickness mostly repeats.", "note": "This is one small glass. Its step scatters from glass to glass by 0.6 to 1.2 V, depending on the layer, so only the mean of many is a prediction. A state's shares are as our DFT code divides it among the atoms, and another division would give other shares.", "caution": "Some of these results are doubtful; see the notes after them.", "zero_of_the_shifts": "The blank only adds HfO₂ to HfO₂, which should shift nothing, yet its vacuum step lies 0.26 ± 0.05 V from that of the stack with no layer, for an unknown cause. So the zero of these shifts is unsure by about that much, and those from the blank were mostly more negative than the measured ones.", "threshold_shift_of_all_cells_V": {"mean": -0.504, "standard_error": 0.078, "cells": 124, "mean_from_the_stack_with_no_layer": -0.222}, "r2SCAN": {"vacuum_step_hafnia_less_silica_eV": -0.845, "slab_gap_eV": 4.041, "highest_filled_state_shares": {"O": 0.8, "Si": 0.04, "Hf": 0.01, "Tl": 0.16, "Dy": 0.01}, "lowest_empty_state_shares": {"O": 0.39, "Si": 0.0, "Hf": 0.61, "Tl": 0.0, "Dy": 0.0}, "threshold_shift_V": -0.421, "largest_force_left_eV_per_angstrom": 0.089, "dopants": {"Dy": {"effective_coordination_number": 5.52, "oxygen_bond_angstrom": 2.292, "share_of_its_oxygens_on_Si": 0.56, "share_of_its_oxygens_on_Hf": 0.52}, "Tl": {"effective_coordination_number": 4.22, "oxygen_bond_angstrom": 2.679, "share_of_its_oxygens_on_Si": 0.89, "share_of_its_oxygens_on_Hf": 0.22}}, "Si_O_Si_bridges": 40, "oxygens_on_one_Si": 16, "O_O_bonds": 0}, "structure_from_the_learned_potentials": {"cell_angstrom": [10.5, 10.5, 29.0], "elements": "O O Si O O O O O O Si Si O Si Si Si O O O Si O O O Si O O O Si Si O O Si O O O Si O Si O O Si O O O O O Si O Si O Si Si O O Si Si Si O O O O O Si O O O O Si Si O O O O Hf O O Hf Hf O O Hf O O O Hf O O O O O O O O O Hf O O O Hf Hf O O Hf O Hf O O Hf O Hf O Hf O O O Hf O Hf Hf O O O O O Hf Hf O Hf Hf Hf Hf O O O O O O Hf O O O O Hf O O Tl O Dy Tl Dy Dy O O O O O Dy O Dy O O O Dy", "tags": "011110111000001011111011111000010110111000100010011000110110111011010101211221211111222112112222112221111222212121111222221121121111112211222222111111111111111111", "positions_angstrom": [[4.499, 5.243, 8.04], [2.074, 2.598, 9.601], [5.88, 6.345, 14.586], [7.762, 9.949, 10.581], [4.167, 8.786, 11.904], [5.368, 9.921, 7.87], [6.841, 7.487, 15.328], [10.079, 3.04, 9.775], [0.758, 5.633, 11.71], [0.792, 3.009, 8.69], [7.914, 2.068, 6.416], [8.447, 5.785, 8.549], [2.76, 0.124, 5.676], [0.438, 2.083, 5.906], [7.831, 5.828, 10.099], [2.792, 8.955, 5.262], [2.563, 3.597, 12.128], [9.897, 8.727, 11.382], [9.685, 2.315, 11.221], [7.749, 7.395, 10.537], [0.018, 10.219, 13.538], [0.823, 3.657, 5.521], [4.327, 7.139, 12.022], [5.993, 1.142, 9.868], [10.446, 0.872, 11.156], [9.494, 3.609, 15.801], [3.103, 2.715, 10.826], [3.788, 9.513, 8.063], [1.086, 4.467, 7.972], [6.609, 2.054, 5.411], [2.963, 7.455, 6.093], [4.358, 6.441, 10.516], [4.731, 3.863, 5.786], [8.076, 2.035, 11.192], [4.839, 5.123, 9.645], [4.02, 1.155, 5.257], [1.996, 5.118, 12.579], [8.56, 5.087, 11.294], [5.576, 6.805, 13.009], [8.201, 5.135, 7.092], [9.337, 1.757, 5.663], [6.716, 5.608, 6.523], [0.251, 2.402, 18.015], [8.079, 3.522, 7.12], [2.84, 0.066, 7.295], [6.01, 0.874, 8.286], [6.416, 5.072, 9.862], [5.057, 2.26, 5.944], [9.622, 5.495, 6.322], [9.576, 2.351, 16.877], [7.016, 0.775, 11.104], [3.342, 8.028, 7.57], [1.396, 0.926, 5.216], [5.08, 5.308, 6.511], [3.274, 9.996, 11.171], [8.452, 7.421, 15.781], [7.493, 1.018, 7.607], [3.464, 1.167, 11.341], [3.072, 6.337, 12.7], [1.676, 6.366, 6.11], [4.276, 3.708, 10.25], [8.228, 8.66, 11.458], [8.1, 2.319, 17.537], [4.261, 6.503, 5.712], [3.428, 9.651, 9.614], [7.788, 8.787, 12.975], [0.707, 5.04, 6.459], [0.252, 10.007, 11.982], [0.707, 1.94, 7.488], [1.388, 4.88, 14.085], [5.08, 1.998, 7.556], [6.285, 0.623, 12.517], [9.061, 4.7, 22.245], [3.675, 2.498, 18.193], [9.422, 6.721, 14.733], [3.81, 2.114, 23.351], [7.31, 2.114, 23.353], [7.238, 1.957, 14.736], [5.559, 6.063, 23.726], [2.184, 8.915, 18.369], [1.91, 2.199, 19.88], [4.088, 7.935, 18.554], [9.32, 7.474, 19.634], [8.815, 8.926, 18.325], [0.306, 8.837, 21.969], [9.062, 3.258, 23.775], [3.809, 8.836, 21.966], [1.794, 9.613, 11.659], [6.833, 7.971, 18.806], [3.814, 6.114, 21.767], [5.538, 5.344, 19.936], [2.169, 3.518, 16.25], [7.304, 8.835, 21.968], [9.054, 9.949, 22.253], [7.308, 6.116, 21.767], [9.055, 0.814, 23.725], [2.077, 4.901, 20.136], [0.246, 6.072, 19.64], [5.557, 9.952, 22.256], [7.314, 3.586, 21.959], [2.059, 3.256, 23.769], [0.226, 1.011, 19.684], [5.404, 10.29, 19.978], [5.289, 3.886, 18.32], [9.146, 2.16, 20.043], [0.31, 6.117, 21.766], [5.562, 4.702, 22.244], [5.558, 0.818, 23.732], [0.306, 7.359, 23.356], [9.036, 10.134, 20.093], [3.808, 7.36, 23.355], [1.837, 7.438, 19.665], [9.054, 8.504, 23.78], [3.616, 5.113, 18.053], [7.304, 3.508, 15.882], [1.822, 8.104, 16.567], [7.564, 6.12, 19.244], [0.308, 2.113, 23.349], [2.057, 6.06, 23.722], [3.812, 3.584, 21.957], [2.058, 0.814, 23.722], [0.306, 0.866, 21.766], [7.379, 10.382, 18.155], [7.487, 1.272, 19.648], [7.304, 7.36, 23.357], [6.991, 4.829, 17.782], [1.909, 3.621, 18.296], [2.057, 9.948, 22.25], [5.552, 9.382, 18.101], [3.632, 6.323, 19.683], [2.112, 10.195, 20.113], [3.594, 10.442, 17.999], [0.88, 5.352, 17.872], [2.212, 0.836, 15.162], [3.816, 0.866, 21.768], [2.058, 8.503, 23.778], [3.71, 1.129, 19.717], [0.273, 9.889, 18.12], [7.305, 0.866, 21.769], [0.31, 3.586, 21.955], [5.555, 8.507, 23.784], [2.062, 4.7, 22.244], [9.058, 6.062, 23.724], [5.56, 3.26, 23.77], [0.778, 7.084, 9.748], [8.819, 9.044, 16.045], [0.563, 9.776, 15.55], [5.975, 3.186, 12.739], [2.423, 5.811, 16.002], [7.106, 10.25, 14.48], [5.754, 2.396, 19.614], [4.48, 6.11, 15.337], [5.5, 10.167, 16.168], [10.057, 1.177, 15.883], [9.068, 4.967, 20.059], [9.58, 5.214, 13.154], [5.416, 3.116, 16.452], [3.984, 1.359, 16.24], [8.634, 6.944, 17.342], [10.111, 3.03, 12.632], [6.901, 5.031, 14.558], [0.928, 2.544, 14.6]]}, "structure_after_r2SCAN": {"cell_angstrom": [10.5, 10.5, 29.0], "elements": "O O Si O O O O O O Si Si O Si Si Si O O O Si O O O Si O O O Si Si O O Si O O O Si O Si O O Si O O O O O Si O Si O Si Si O O Si Si Si O O O O O Si O O O O Si Si O O O O Hf O O Hf Hf O O Hf O O O Hf O O O O O O O O O Hf O O O Hf Hf O O Hf O Hf O O Hf O Hf O Hf O O O Hf O Hf Hf O O O O O Hf Hf O Hf Hf Hf Hf O O O O O O Hf O O O O Hf O O Tl O Dy Tl Dy Dy O O O O O Dy O Dy O O O Dy", "tags": "011110111000001011111011111000010110111000100010011000110110111011010101211221211111222112112222112221111222212121111222221121121111112211222222111111111111111111", "positions_angstrom": [[4.499, 5.243, 8.04], [2.026, 2.572, 9.633], [6.194, 6.347, 14.255], [7.695, 9.938, 10.372], [4.12, 8.748, 11.874], [5.368, 9.921, 7.87], [7.114, 7.453, 15.059], [9.999, 3.057, 9.641], [0.921, 5.559, 11.427], [0.792, 3.009, 8.69], [7.914, 2.068, 6.416], [8.447, 5.785, 8.549], [2.76, 0.124, 5.676], [0.438, 2.083, 5.906], [7.796, 5.814, 10.056], [2.792, 8.955, 5.262], [2.643, 3.532, 12.126], [9.851, 8.685, 11.044], [9.696, 2.24, 11.036], [7.592, 7.384, 10.385], [-0.253, 10.207, 13.215], [0.823, 3.657, 5.521], [4.373, 7.124, 11.929], [5.939, 1.194, 9.847], [10.432, 0.798, 10.817], [9.763, 3.652, 15.336], [3.123, 2.662, 10.791], [3.788, 9.513, 8.063], [1.086, 4.467, 7.972], [6.609, 2.054, 5.411], [2.963, 7.455, 6.093], [4.302, 6.405, 10.443], [4.731, 3.863, 5.786], [8.089, 1.981, 11.098], [4.833, 5.086, 9.619], [4.02, 1.155, 5.257], [2.077, 5.109, 12.406], [8.607, 5.123, 11.214], [5.738, 6.811, 12.731], [8.201, 5.135, 7.092], [9.337, 1.757, 5.663], [6.716, 5.608, 6.523], [0.53, 2.411, 17.47], [8.079, 3.522, 7.12], [2.84, 0.066, 7.295], [6.01, 0.874, 8.286], [6.405, 5.001, 9.864], [5.057, 2.26, 5.944], [9.622, 5.495, 6.322], [9.833, 2.367, 16.369], [7.004, 0.747, 11.009], [3.342, 8.028, 7.57], [1.396, 0.926, 5.216], [5.08, 5.308, 6.511], [3.236, 9.959, 11.158], [8.745, 7.429, 15.377], [7.493, 1.018, 7.607], [3.446, 1.122, 11.322], [3.182, 6.287, 12.716], [1.676, 6.366, 6.11], [4.249, 3.667, 10.174], [8.189, 8.636, 11.224], [8.367, 2.308, 17.045], [4.261, 6.503, 5.712], [3.409, 9.633, 9.604], [7.823, 8.779, 12.746], [0.707, 5.04, 6.459], [0.159, 9.958, 11.702], [0.707, 1.94, 7.488], [1.4, 4.893, 13.864], [5.08, 1.998, 7.556], [6.301, 0.584, 12.42], [9.348, 4.654, 21.641], [3.982, 2.464, 17.641], [9.718, 6.868, 14.265], [4.097, 2.067, 22.747], [7.597, 2.068, 22.749], [7.648, 2.096, 14.218], [5.846, 6.016, 23.122], [2.486, 8.89, 17.782], [2.214, 2.163, 19.307], [4.381, 7.905, 17.985], [9.574, 7.449, 19.191], [9.092, 8.892, 17.86], [0.593, 8.79, 21.365], [9.349, 3.212, 23.171], [4.096, 8.79, 21.362], [1.742, 9.579, 11.618], [7.137, 7.941, 18.23], [4.1, 6.068, 21.163], [5.807, 5.311, 19.375], [2.553, 3.39, 15.701], [7.591, 8.788, 21.364], [9.341, 9.902, 21.648], [7.594, 6.07, 21.163], [9.342, 0.768, 23.121], [2.338, 4.871, 19.541], [0.51, 6.046, 19.022], [5.844, 9.906, 21.651], [7.601, 3.539, 21.355], [2.346, 3.209, 23.165], [0.536, 0.989, 19.099], [5.674, 10.238, 19.389], [5.556, 3.859, 17.781], [9.458, 2.125, 19.486], [0.597, 6.07, 21.162], [5.849, 4.656, 21.64], [5.845, 0.771, 23.128], [0.593, 7.313, 22.751], [9.346, 10.124, 19.521], [4.095, 7.314, 22.751], [2.106, 7.401, 19.048], [9.34, 8.458, 23.176], [3.89, 5.074, 17.502], [7.582, 3.567, 15.442], [2.114, 8.06, 15.996], [7.837, 6.095, 18.744], [0.595, 2.066, 22.745], [2.344, 6.014, 23.118], [4.099, 3.538, 21.353], [2.345, 0.767, 23.118], [0.592, 0.819, 21.162], [7.667, 10.359, 17.621], [7.786, 1.275, 19.072], [7.591, 7.314, 22.752], [7.265, 4.811, 17.257], [2.214, 3.579, 17.723], [2.344, 9.901, 21.646], [5.847, 9.352, 17.52], [3.894, 6.299, 19.1], [2.409, 10.153, 19.52], [3.876, 10.417, 17.395], [1.202, 5.316, 17.264], [2.41, 0.724, 14.604], [4.102, 0.819, 21.164], [2.344, 8.457, 23.174], [4.011, 1.083, 19.13], [0.584, 9.86, 17.54], [7.592, 0.82, 21.165], [0.597, 3.539, 21.351], [5.842, 8.46, 23.18], [2.348, 4.653, 21.64], [9.345, 6.016, 23.12], [5.847, 3.214, 23.166], [0.777, 7.047, 9.517], [9.077, 9.037, 15.675], [0.79, 9.745, 15.068], [6.053, 3.213, 12.537], [2.713, 5.844, 15.51], [7.554, 10.387, 14.198], [6.039, 2.37, 19.07], [4.858, 5.992, 15.045], [5.818, 10.243, 15.655], [10.286, 1.179, 15.393], [9.364, 4.914, 19.447], [9.676, 5.108, 13.027], [5.708, 3.08, 15.91], [4.211, 1.352, 15.654], [9.028, 6.862, 16.89], [10.254, 2.944, 12.378], [7.307, 5.106, 14.088], [1.199, 2.516, 14.143]]}, "notes_on_the_results": {"known_limit": "Where our DFT code holds a lanthanide's 4f shell in the core, it uses pslibrary's PAW files with an added f projector. That projector was set by agreement with VASP, so a repeat in VASP isn't wholly independent. "}, "run_times": ["melt and quench of 2 cells with the learned potential PET-MAD, 64 runs (162 atoms): 2,609 to 7,715 s each on 4 vCPUs (AMD EPYC, Intel Xeon).", "r²SCAN relaxation in our DFT code, 124 runs (162 atoms): 99 to 851 s each on 16 vCPUs (AMD EPYC, Intel Xeon).", "HSE06 single point in our DFT code, 4 runs (162 atoms): 441 to 795 s each on 16 vCPUs (AMD EPYC, Intel Xeon)."]}